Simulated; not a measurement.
{"formula": "Ac2PH2Br", "space_group": "P-3m1", "property": "Bader charges", "method": {"name": "r²SCAN, with Bader's analysis of the density", "program": "our DFT code", "known_error": "In our tests on over 100 crystals, our DFT code's and VASP's mean charges of an element differed by 0.01 e in the median, and by about 0.3 e at most, in perchlorates, where our DFT code's match a calculation with all the electrons."}, "notes": ["A Bader charge is not an oxidation state: in a salt it's usually smaller, and in an alloy it also counts how the atoms share the space.", "Our own script averages the atoms' charges, and gives any maximum of the density on a bond between two like atoms of a non-metal or metalloid to those atoms.", "The values leave out spin–orbit coupling.", "The remaining notes are on the crystal's structure and ground state.", "The gap in r²SCAN is typically 20 to 30% too narrow, by our tests."], "structure": {"cell": {"a": 4.297, "c": 8.459}, "sites": [["Ac", "2d", "1/3", "2/3", 0.2192], ["P", "1a", 0, 0, 0], ["H", "2d", "1/3", "2/3", 0.7427], ["Br", "1b", 0, 0, 0.5]], "relaxed_in": "r²SCAN", "starting_structure": "a calculated one from the Alexandria database"}, "values": {"mean_charges_e": {"Ac": 1.96, "P": -1.77, "H": -0.68, "Br": -0.79}, "mean_basin_volumes_Å3": {"Ac": 24.8, "P": 31.4, "H": 10.2, "Br": 34.0}}, "ground_state": {"method": "r²SCAN", "program": "our DFT code", "energy_above_hull_meV_per_atom": 0, "magnetic_order": "none"}, "run_times": {"this_property": ["Our DFT code, r²SCAN single point with Bader charges (6 atoms, 375 k-points): 15 s on 4 vCPUs (Intel Xeon)."]}}